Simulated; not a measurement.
{"formula": "Na3Nd2DyTe6", "space_group": "C2/m", "property": "orbital make-up of the electronic states", "method": {"name": "r²SCAN+rVV10, with Löwdin's projections of the states", "program": "our DFT code", "known_error": "In our tests on 61 crystals, our DFT code and VASP agreed within 0.05 eV on a centre and 1 point on a share nine times in ten, but another choice of orbitals often changes a share by 10 to 60% of itself, and typically moves a centre by 0.1 eV, or by 0.3 for an early metal's d and 0.7 for a metal's p."}, "notes": ["Our DFT code projects the states on free atoms' orbitals, made orthogonal by Löwdin's method, and our own script averages over energy, so counts and shares are approximate.", "A shell's centre is the mean energy of the middle 80% of its filled states, over all its element's atoms, and its marks are the means around their 10% and 90% points. Its count includes its share of the bonds, so a formally empty shell has one too.", "Energies are from the valence-band top, and states are counted down to −17 eV. A shell may have gaps between its marks, so its centre is a mean and needn't be a level. Weight in a distant band can pull a mark far out, and the centre too.", "The shares of the highest filled and the lowest empty state are means over any states that are degenerate with them. Those within 0.3 eV can differ, since a flatter band nearby can outweigh that state.", "The rest of the states lies in shells that aren't named, such as most elements' outer s, or in no orbital, as between the atoms. Most metals' empty p shells aren't projected on, so their neighbours' counts and shares take in part of that weight.", "The d shells of Nd and Dy are wide enough to take in part of the neighbours' states, so their weight in the filled states can be too high.", "These states are calculated without spin–orbit coupling, which would split Te 5p.", "The remaining notes are on the crystal's structure and ground state.", "Nd and Dy are calculated as trivalent, with their 4f electrons held in the core, so those moments and levels are left out. Their PAW files are pslibrary's, regenerated with an added f projector that was set by agreement with VASP.", "The gap in r²SCAN+rVV10 is typically 20 to 30% too narrow, by our tests.", "With spin–orbit coupling a gap in r²SCAN+rVV10 is usually too narrow, so it needn't be nearer the real one than the gap without.", "The ground state's values with spin–orbit coupling are our DFT code's without it, plus the changes that VASP finds in r²SCAN, since our DFT code can't add it with our PAW files that hold 4f electrons in the core."], "caution": "The crystal's structure or ground state is in some doubt; see the notes after the results.", "values": {"filled_shells": {"Nd 5d": {"electrons_per_atom": 1.9, "centre_eV": null, "lower_mark_eV": null, "upper_mark_eV": -1.1}, "Dy 5d": {"electrons_per_atom": 1.9, "centre_eV": null, "lower_mark_eV": null, "upper_mark_eV": -1.2}, "Te 5s": {"electrons_per_atom": 1.7, "centre_eV": -10.16, "lower_mark_eV": -10.5, "upper_mark_eV": -9.6}, "Te 5p": {"electrons_per_atom": 4.8, "centre_eV": -1.72, "lower_mark_eV": -2.9, "upper_mark_eV": -0.7}}, "shares_within_0.3_eV_of_the_valence_band_top_percent": {"Te 5p": 95, "Nd 5d": 2, "Dy 5d": 1, "the rest": 1}, "shares_within_0.3_eV_of_the_conduction_band_bottom_percent": {"Nd 5d": 60, "Dy 5d": 21, "Te 5p": 9, "the rest": 9}, "shares_of_the_highest_filled_state_percent": {"Te 5p": 99, "the rest": 1}, "shares_of_the_lowest_empty_state_percent": {"Nd 5d": 60, "Dy 5d": 23, "Te 5p": 7, "the rest": 9}}, "structure": {"cell": {"a": 7.747, "b": 13.419, "c": 7.869, "beta": 109.17}, "sites": [["Na", "2a", 0, 0, 0], ["Na", "4g", 0, 0.3309, 0], ["Nd", "4h", 0, 0.1663, 0.5], ["Dy", "2d", 0, 0.5, 0.5], ["Te", "4i", 0.2549, 0, 0.7405], ["Te", "8j", 0.2429, 0.3372, 0.7405]], "relaxed_in": "r²SCAN+rVV10", "starting_structure": "a calculated one from the Alexandria database"}, "ground_state": {"method": "r²SCAN+rVV10", "program": "our DFT code", "energy_above_hull_meV_per_atom": 2, "magnetic_order_without_4f_moments": "none"}, "notes_on_the_results": {"notes": ["Part of Nd 5d lies far down, among the s bands, which pull its lower mark down to −8.1 eV, and can pull its centre too, which comes out at −2.37 eV, so neither is given as a value.", "Part of Dy 5d lies far down, among the s bands, which pull its lower mark down to −8.7 eV, and can pull its centre too, which comes out at −2.46 eV, so neither is given as a value.", "The remaining notes are on the crystal's structure and ground state.", "The ground state's band edges weren't searched for again with spin–orbit coupling, so its gap with that may be too wide."]}, "run_times": {"this_property": ["Our DFT code, r²SCAN+rVV10 single point with density of states (12 atoms, 4×4×4 k-mesh, 648-point k-mesh for the density of states): 95 s on 16 vCPUs (Intel Xeon)."]}}